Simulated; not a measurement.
{"formula": "Li3Tl(NO3)4", "space_group": "R32", "property": "electric field gradients and quadrupole couplings", "method": {"name": "r²SCAN", "program": "dft", "known_error": "In our tests on 74 crystals, 83 quadrupole couplings of various elements lay typically 10% from the measured ones, and within 25% four times in five, though small ones can be far off."}, "notes": ["The gradients are for atoms at rest. Vzz is the tensor's principal value of largest size. A coupling is the size of eQVzz/h, for the isotope's tabulated quadrupole moment Q (Stone, IAEA, INDC(NDS)-0833, 2021). A site's number counts its element's sites in the structure's order.", "Spin–orbit coupling is left out, which can move the gradients at and beside Tl. In our tests it moved some heavy elements' by next to nothing, and Bi's in Bi₂Se₃ by over half.", "We haven't compared a gradient at Tl with measurement, so the known error doesn't cover it.", "The remaining notes are on the crystal's structure and ground state.", "The gap in r²SCAN is typically 20 to 30% too narrow, by our tests."], "caution": "Some of these results are doubtful; see the notes after them.", "structure": {"cell": {"a": 9.782, "c": 8.291}, "sites": [["Li", "9d", 0.538, 0, 0], ["Tl", "3a", 0, 0, 0], ["N", "3b", 0, 0, 0.5], ["N", "9e", 0.4577, 0, 0.5], ["O", "9e", 0.5866, 0, 0.5], ["O", "9e", 0.8718, 0, 0.5], ["O", "18f", 0.0004, 0.2113, 0.7937]], "relaxed_in": "r²SCAN", "starting_structure": "a calculated one from the Alexandria database"}, "values": {"sites": {"Li": {"Vzz_1e21_V_per_m2": 0.04, "asymmetry": 0.42, "isotope": "7Li", "quadrupole_coupling_size_MHz": 0.039, "highest_NQR_line_MHz": 0.02}, "Tl": {"Vzz_1e21_V_per_m2": -8.34, "asymmetry": 0.0}, "N1": {"Vzz_1e21_V_per_m2": -0.44, "asymmetry": 0.0, "Vzz_axis": "along c", "isotope": "14N", "quadrupole_coupling_size_MHz": 0.216, "highest_NQR_line_MHz": 0.162}, "N2": {"Vzz_1e21_V_per_m2": -1.13, "asymmetry": 0.12, "Vzz_axis": "at 84° to its shortest bond (to O)", "isotope": "14N", "quadrupole_coupling_size_MHz": 0.559, "highest_NQR_line_MHz": 0.436}, "O1": {"Vzz_1e21_V_per_m2": 21.8, "asymmetry": 0.82, "isotope": "17O", "quadrupole_coupling_size_MHz": 13.5, "highest_NQR_line_MHz": 3.68}, "O2": {"Vzz_1e21_V_per_m2": 22.0, "asymmetry": 0.89, "isotope": "17O", "quadrupole_coupling_size_MHz": 13.6, "highest_NQR_line_MHz": 3.67}, "O3": {"Vzz_1e21_V_per_m2": 21.4, "asymmetry": 0.92, "isotope": "17O", "quadrupole_coupling_size_MHz": 13.3, "highest_NQR_line_MHz": 3.56}}}, "ground_state": {"method": "r²SCAN", "program": "dft", "energy_above_hull_meV_per_atom": 38, "magnetic_order": "none"}, "notes_on_the_results": {"notes": ["By Löwdin's projections, N1's p orbital along the axis of Vzz holds 1.15 electrons, and the two across it 0.98 each on average; N2's p orbital along the axis of Vzz holds 1.16 electrons, and the two across it 0.98 each on average. These counts move charge from anions to cations, so they compare only between sites with like neighbours, and to about 0.03 electron. In our tests an imbalance of under 0.2 electron followed the gradient poorly.", "Where the asymmetry is near 1, Vzz's sign and axis say little."]}, "run_times": {"this_property": ["r²SCAN single point with electric field gradients (20 atoms, 176 k-points): 41 s on 4 vCPUs (Intel Xeon).", "r²SCAN single point (20 atoms, 176 k-points): 61 s on 4 vCPUs (Intel Xeon).", "Together these used 6.8 vCPU-minutes."]}}